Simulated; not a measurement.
{"formula": "CaCN2", "space_group": "R-3m", "property": "Seebeck coefficient against doping and temperature", "of": {"carriers": "holes"}, "method": {"name": "Boltzmann equation at a constant relaxation time, on HSE06's bands with spin–orbit coupling, as our own script fitted them to its levels and r²SCAN's", "program": "The DFT code and BoltzTraP2 26.3.1"}, "notes": ["BoltzTraP2 interpolated the bands from 174 k-points that symmetry leaves distinct, and misses further points near the edges by about 1 meV.", "Each mass is that of one parabolic band with as many holes and the same conductivity or Seebeck coefficient.", "The values without an axis are for grains of all orientations side by side.", "While one sign of carrier conducts, the coefficient depends on how the relaxation time changes with energy, and not on its length. The second set of values has scattering in proportion to the density of states, which in doped crystals missed measurements by more, nearly always falling short, and sometimes had the wrong sign.", "Doping only moves the Fermi level in the static crystal's bands, which is crude at 10²¹ per cm³. Phonon drag and polarons are left out, and whether the crystal can be so doped or so heated isn't calculated.", "The remaining notes are on the crystal's structure and ground state.", "The gap in r²SCAN is typically 20 to 30% too narrow, by our tests."], "caution": "Some of these results are doubtful; see the notes after them.", "values": {"net_doping_per_cm3": [1e+18, 1e+19, 1e+20, 1e+21], "seebeck_coefficient_microvolt_per_K": {"300 K": [572, 375, 189, 59], "600 K": [667, 470, 276, 111], "900 K": [726, 528, 332, 155]}, "seebeck_coefficient_with_scattering_by_density_of_states_microvolt_per_K": {"300 K": [502, 308, 138, 29], "600 K": [604, 407, 216, 61], "900 K": [659, 461, 266, 91]}, "seebeck_coefficient_by_axis_microvolt_per_K": {"a": {"300 K": [575, 378, 192, 60], "600 K": [670, 473, 278, 114], "900 K": [730, 532, 336, 160]}, "c": {"300 K": [570, 373, 187, 58], "600 K": [665, 467, 273, 110], "900 K": [723, 525, 329, 151]}}, "conductivity_over_relaxation_time_1e18_per_ohm_m_s": {"300 K": [0.027, 0.27, 2.7, 24], "600 K": [0.025, 0.25, 2.5, 23], "900 K": [0.023, 0.23, 2.3, 21]}, "conductivity_over_relaxation_time_by_axis_1e18_per_ohm_m_s": {"a": {"300 K": [0.016, 0.16, 1.6, 15], "600 K": [0.016, 0.16, 1.6, 15], "900 K": [0.015, 0.15, 1.5, 14]}, "c": {"300 K": [0.048, 0.48, 4.8, 42], "600 K": [0.045, 0.45, 4.4, 40], "900 K": [0.041, 0.41, 4.0, 36]}}, "fermi_level_below_the_valence_band_top_eV": {"300 K": [-0.1, -0.04, 0.03, 0.18], "600 K": [-0.26, -0.14, -0.02, 0.17], "900 K": [-0.45, -0.27, -0.09, 0.14]}, "conductivity_mass_in_electron_masses": {"300 K": [1.0, 1.0, 1.1, 1.2], "600 K": [1.1, 1.1, 1.1, 1.2], "900 K": [1.2, 1.2, 1.2, 1.3]}, "seebeck_mass_in_electron_masses": {"300 K": [1.8, 1.8, 1.9, 2.0], "600 K": [1.9, 1.9, 1.9, 2.0], "900 K": [2.0, 2.0, 2.0, 2.1]}, "highest_power_factor_over_relaxation_time_1e10_W_per_m_K2_s": {"300 K": 10, "600 K": 29, "900 K": 51}, "doping_at_that_power_factor_per_cm3": {"300 K": 2e+20, "600 K": 7e+20, "900 K": 1e+21}, "seebeck_coefficient_at_that_power_factor_microvolt_per_K": {"300 K": 128, "600 K": 134, "900 K": 155}, "gap_of_these_bands_eV": 4.81}, "structure": {"cell": {"a": 3.683, "c": 14.795}, "sites": [["Ca", "3a", 0, 0, 0], ["C", "3b", 0, 0, 0.5], ["N", "6c", 0, 0, 0.417]], "relaxed_in": "r²SCAN", "starting_structure": "a measured one from the Crystallography Open Database"}, "ground_state": {"method": "r²SCAN", "program": "dft", "energy_above_hull_meV_per_atom": 0, "magnetic_order": "none"}, "notes_on_the_results": {"notes": ["The bands are r²SCAN's, corrected by a fit to HSE06's own levels at 64 k-points. Near the edges the fit misses a point that is left out of it by about 1 meV, on average.", "The bands have a gap of 4.81 eV, against a gap of 3.98 eV in r²SCAN with spin–orbit coupling.", "Within 0.3 eV of their top, the valence bands have maxima at the zone-boundary point k = (0, 0, 1.5) (one valley) and at the zone-boundary point k = (0, 0, 1.5) (one valley, 0.02 eV lower). Here k is in the reciprocal axes of the conventional cell. Valleys with a barrier of under 15 meV between them count as one.", "The highest power factor is sought among the dopings of 10¹⁷ to 10²¹ per cm³ that give the coefficient the carriers' own sign, and leave the Fermi level within 0.5 eV of the gap. At 900 K it is still rising at one of those limits."], "on_the_method": {"known_error": "In our only tests with gaps over 1 eV in r²SCAN, on three oxides and TiCoSb, whose gaps reach 2.2 eV, it fell short of all 14 measured coefficients, typically by a third."}}, "run_times": {"this_property": ["r²SCAN+SOC single point with band energies, 5 runs (4 atoms, 196 k-points): from 5 s (bands at 4 k-points) to 15 s (bands at 107 k-points) on 4 vCPUs (AMD EPYC), summing to 44 s.", "Gaussian-process model of a hybrid's correction to the bands, 3 runs: 1 to 2 s each on 4 vCPUs (AMD EPYC), summing to 4 s.", "HSE06+SOC single point with band energies, 2 runs (4 atoms, 108 k-points, light settings): 18 s (bands at 28 k-points) and 19 s (bands at 20 k-points) on 16 vCPUs (AMD EPYC).", "BoltzTraP2, band interpolation and Boltzmann transport (4 atoms, 5 bands, 174 irreducible k-points): 13 s on 4 vCPUs (AMD EPYC).", "BoltzTraP2, band interpolation and search for valleys (4 atoms, 5 bands, 174 irreducible k-points): 4 s on 4 vCPUs (AMD EPYC).", "Together these used 14 vCPU-minutes."]}}